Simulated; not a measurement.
{"material": "amorphous Al₃₈La₃₁Hf₂₄Zr₇ oxide", "nominal_atomic_percent": {"Al": 14.31, "Hf": 9.04, "La": 11.68, "O": 62.34, "Zr": 2.64}, "how_its_cells_were_made": "The learned potential PET-MAD-S 1.6 cooled 6 melts of about 100 atoms (starting temperature 4200 to 4500 K) at 93 to 99 K/ps, with its pressure corrected to DFT's, to 45% of their starting temperature, and then to 300 K in a few ps. VASP, in r²SCAN+rVV10 without spin, then relaxed each glass's atoms and volume at 0 K. Springs kept the hot anions from pairing. So fast a quench leaves more disorder than a real glass has, and the composition may really crystallise or unmix.", "cell": "Number 3 of 6. One cell's values scatter about the glass's.", "atoms_in_the_cell": {"Al": 14, "Hf": 9, "La": 12, "O": 63, "Zr": 3}, "structure": {"method": "A learned potential's quench, last relaxed in r²SCAN+rVV10 by our DFT code.", "cubic_cell_side_angstrom": 11.085, "positions_angstrom": {"Al": [[2.03, 1.7, 0.7], [8.27, 9.16, 3.22], [10.74, 9.29, 5.02], [10.23, 0.93, 9.87], [6.26, 7.05, 7.64], [3.65, 8.16, 9.56], [10.95, 5.6, 0.28], [2.9, 10.09, 1.11], [4.23, 5.24, 8.63], [8.35, 5.88, 1.26], [3.45, 2.68, 4.4], [6.64, 4.34, 10.44], [6.12, 4.3, 6.28], [6.18, 8.69, 5.28]], "Hf": [[9.14, 5.3, 8.41], [4.15, 1.99, 7.15], [7.44, 1.61, 8.06], [8.01, 10.4, 0.5], [0.12, 3.3, 3.04], [6.13, 3.98, 2.91], [10.86, 0.06, 2.17], [0.62, 4.1, 5.88], [1.73, 10.51, 8.85]], "La": [[4.84, 1.73, 10.41], [1.02, 7.17, 8.06], [3.5, 5.85, 4.85], [8.58, 6.13, 4.94], [5.14, 7.82, 2.53], [8.98, 9.08, 8.19], [1.15, 3.06, 9.06], [8.64, 2.72, 0.72], [3.12, 9.77, 5.27], [5.62, 0.41, 3.05], [0.65, 7.63, 2.55], [3.33, 5.41, 0.79]], "O": [[3.45, 0.68, 0.89], [10.47, 4.12, 7.4], [1.95, 3.62, 4.06], [4.2, 3.68, 5.69], [1.24, 9.88, 1.72], [7.15, 8.1, 6.59], [9.43, 9.65, 1.92], [1.81, 5.56, 6.49], [7.54, 6.71, 8.84], [5.25, 8.0, 8.74], [7.05, 2.97, 9.46], [3.88, 3.54, 8.5], [10.93, 10.9, 4.2], [8.09, 4.68, 2.5], [0.99, 0.88, 10.58], [10.66, 2.4, 4.97], [7.61, 9.02, 10.26], [9.71, 1.88, 2.7], [5.38, 5.41, 9.99], [2.75, 6.87, 2.88], [1.36, 6.39, 0.63], [10.68, 4.96, 4.25], [5.53, 10.26, 5.02], [8.58, 0.28, 9.26], [9.87, 6.65, 1.22], [8.24, 5.03, 10.73], [6.8, 0.87, 0.67], [2.88, 9.56, 10.48], [7.13, 7.97, 3.96], [2.73, 8.83, 8.1], [1.15, 1.68, 2.2], [8.05, 10.75, 4.03], [5.64, 0.81, 8.33], [9.97, 2.68, 9.9], [3.85, 9.77, 2.58], [6.87, 9.6, 1.97], [4.81, 5.43, 2.61], [0.1, 9.21, 9.04], [5.23, 5.66, 7.21], [6.95, 6.88, 1.18], [3.03, 6.38, 9.26], [10.85, 4.09, 1.25], [4.64, 7.82, 5.16], [6.17, 2.62, 6.76], [3.61, 1.16, 5.28], [9.7, 0.52, 0.46], [7.79, 4.83, 6.91], [8.8, 1.34, 6.54], [6.41, 5.01, 4.69], [3.06, 1.06, 8.69], [9.8, 6.83, 7.33], [4.54, 2.64, 3.04], [2.64, 3.18, 0.01], [6.12, 3.57, 0.83], [9.64, 8.24, 4.12], [0.06, 0.85, 8.35], [1.64, 10.77, 6.73], [10.12, 10.0, 6.47], [1.17, 8.43, 4.93], [1.57, 2.52, 6.76], [10.85, 5.53, 9.62], [7.11, 2.3, 3.73], [4.51, 7.71, 0.13]], "Zr": [[8.68, 1.42, 4.51], [0.08, 0.84, 6.36], [6.4, 7.44, 10.44]]}}, "density": {"method": "The volume that VASP's r²SCAN+rVV10 gave after the learned potential's quench.", "known_error": "It was 4% from the measured density (root mean square) in 45 oxide glasses and dense films.", "g_per_cm3": 6.01}, "thermal_conductivity": {"method": "Calculated by the harmonic theory of Allen and Feldman, in r²SCAN+rVV10 without spin, by our plane-wave PAW DFT code. That relaxed the cell's atoms again at its volume, to 0.003 eV/Å, and found its force constants by perturbation theory, at 500 eV and Γ. They were interpolated to 4×4×4 wavevectors, with the long-ranged forces of the Born charges. A mode's diffusivity sums its couplings to the others by the heat flux, and we gave that sum's delta function a Gaussian's standard deviation of 1.1 meV, which is four spacings of the lower half of the modes. The modes have Bose–Einstein statistics, and the structure is frozen at every temperature. Anharmonicity, the long free paths of sound waves, any electrons' heat and a film's interfaces are left out.", "known_error": "It usually reads low, and it failed its check on films. For about 55 bulk oxide glasses at room temperature, it gave a median 0.8 of the measured value, and 0.65 to 1.1 for eight in ten. About a quarter of those were measured as diffusivities, which we multiplied by our own heat capacities. For 19 oxide and nitride films the median was 0.8 too, but that range was 0.5 to 1.6, and it predicted the changes between one laboratory's films no better than assuming none. In–Zn and In–Ga–Zn oxides read 0.45 to 0.75, and no oxide of Hf or Zr could be checked. Other temperatures are nearly unchecked, and the cold values can be much lower still, as Si₃N₄'s was at 100 K.", "at_300_k_w_per_m_k": 0.784, "along_x_y_and_z_at_300_k_w_per_m_k": [0.815, 0.737, 0.8], "by_temperature_w_per_m_k": {"100 K": 0.384, "150 K": 0.535, "200 K": 0.647, "250 K": 0.727, "300 K": 0.784, "400 K": 0.856, "500 K": 0.896, "600 K": 0.92}}, "dielectric_response": {"method": "Perturbation theory in r²SCAN+rVV10 by our DFT code, on a shifted 2×2×2 mesh, with the ions' part from the harmonic modes at Γ. One soft mode can dominate that part in a cell.", "known_error": "These weren't themselves checked against measurements. In 356 oxide cells both constants were a median 2% above those of a method in VASP, whose static constant erred by about 25% against measured oxides. That one was 1.6 to 1.8 times too high for five of nine films with much La or Zr, and only 0.4 to 0.6 of the four highest measured constants, those of Nb₂O₅, SrTa₂O₆, LaLuO₃ and a bismuth borate.", "electronic_dielectric_constant": 3.78, "static_dielectric_constant": 18.9, "mean_born_charges_e": {"Al": 2.78, "Hf": 4.72, "La": 4.09, "O": -2.3, "Zr": 4.77}}, "run_times": ["r²SCAN+rVV10 relaxation, perturbation theory with a field and Allen–Feldman sums in our DFT code (101 atoms): 644 s on 16 vCPUs (AMD EPYC)."]}